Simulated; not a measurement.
{"formula": "CsAgBr2", "space_group": "Cmcm", "property": "electronic permittivity and Born charges", "method": {"name": "HSE06 perturbation theory, with the ions held, on the structure from r²SCAN+rVV10", "program": "dft", "known_error": "In our tests of HSE06 on 19 crystals without moments, the electronic permittivity was typically 2% from the measured one, and at worst 35% too low."}, "notes": ["The indices and the reflectance, at normal incidence, hold well below the gap and above the vibrations, and the polarisability is by Clausius and Mossotti's relation. A single permittivity is a mean over directions, and the single index and the reflectance follow from the mean electronic permittivity. The principal indices are listed lowest first, and the birefringence is their spread.", "Tensors have x along a and y in the plane of a and b, and a Born tensor is that of the atom at its site's listed position, with a row for each direction of the field. An element's sites are numbered in the structure's order.", "The structure's stability wasn't tested in HSE06.", "The remaining notes are on the crystal's structure and ground state.", "r²SCAN+rVV10 puts Cu's and Ag's filled d levels too high, so such a compound's gap is typically 1 to 2 eV too narrow, and can close."], "values": {"electronic_permittivity": 3.38, "refractive_index": 1.84, "principal_refractive_indices": [1.824, 1.833, 1.856], "birefringence": 0.032, "reflectance_below_the_gap": 0.087, "electronic_polarisability_Å3_per_formula_unit": 13.9, "electronic_permittivity_tensor": [[3.33, 0, 0], [0, 3.36, 0], [0, 0, 3.44]], "born_charges_e": [{"site": "Cs", "mean": 1.36, "tensor": [[1.37, 0, 0], [0, 1.4, 0], [0, 0, 1.3]]}, {"site": "Ag", "mean": 1.26, "tensor": [[1.21, 0, 0], [0, 1.19, 0], [0, 0, 1.36]]}, {"site": "Br1", "mean": -1.26, "tensor": [[-1.08, 0, 0], [0, -1.52, 0], [0, 0, -1.18]]}, {"site": "Br2", "mean": -1.36, "tensor": [[-1.51, 0, 0], [0, -1.07, 0], [0, 0, -1.49]]}]}, "structure": {"cell": {"a": 4.55, "b": 19.897, "c": 5.836}, "sites": [["Cs", "4c", 0, 0.0842, 0.25], ["Ag", "4c", 0, 0.2999, 0.25], ["Br", "4c", 0, 0.4324, 0.25], ["Br", "4c", 0, 0.7239, 0.25]], "relaxed_in": "r²SCAN+rVV10", "starting_structure": "a measured one from the Crystallography Open Database"}, "ground_state": {"method": "r²SCAN+rVV10", "program": "dft", "energy_above_hull_meV_per_atom": 0, "magnetic_order": "none"}, "run_times": {"this_property": ["HSE06 single point (8 atoms, 20 k-points): 12 s on 16 vCPUs (AMD EPYC).", "HSE06 DFPT permittivity and Born charges with their ground state (8 atoms, 20 k-points, further k-points of its own for the field's response): 43 s on 16 vCPUs (AMD EPYC).", "Together these used 15 vCPU-minutes."]}}